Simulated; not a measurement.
{"formula": "GdAuSnTe3", "space_group": "Cmcm", "property": "relaxed structure and formation energy", "method": {"name": "r²SCAN+rVV10", "program": "dft"}, "notes": ["A learned potential took the relaxation's first steps, and DFT finished it. No distortion of lower symmetry was looked for, except any that an order of spins or orbitals brings, so the crystal may be unstable against one.", "The values with spin–orbit coupling rest on a further run, with no atom moved and the spins started along c. All the others leave it out.", "The hull is built from a list of measured and predicted phases of these elements, in the same method. Most of those were relaxed by a learned potential and then loosely by DFT, which in a few left the potential's cell as it was.", "In our tests the cohesive energies of 22 transition metals missed by 0.4 eV per atom on average, and a compound carries its elements' errors in proportion.", "A label such as Te1 counts that element's sites, in the structure's order.", "Our list of phases has no other structure of this formula, so none was compared.", "Its gap is called direct or indirect in the zone of the magnetic cell, which is twice as large as the crystal's primitive cell and folds its bands.", "Without spin–orbit coupling, a narrow gap in r²SCAN+rVV10 of a compound of Sb, Te, Hg or Tl can be too wide as well as too narrow.", "r²SCAN+rVV10 can choose the wrong magnetic order, or give one to a crystal that really has none."], "caution": "Some of these results are doubtful; see the notes after them.", "structure": {"cell": {"a": 4.265, "b": 14.682, "c": 11.112}, "sites": [["Gd", "4a", 0, 0, 0], ["Au", "4c", 0, 0.4728, 0.25], ["Sn", "4c", 0, 0.7762, 0.25], ["Te", "4c", 0, 0.0963, 0.25], ["Te", "8f", 0, 0.3512, 0.0592]], "relaxed_in": "r²SCAN+rVV10", "before_relaxation": {"source": "a calculated one from the Open Quantum Materials Database", "space_group": "Cmcm", "cell": {"a": 4.28, "b": 14.866, "c": 11.152}, "sites": [["Gd", "4a", 0, 0, 0], ["Au", "4c", 0, 0.4716, 0.25], ["Sn", "4c", 0, 0.7778, 0.25], ["Te", "4c", 0, 0.0966, 0.25], ["Te", "8f", 0, 0.3509, 0.0566]]}}, "values": {"formation_energy_eV_per_atom": -0.738, "energy_above_hull_meV_per_atom": 60, "cohesive_energy_eV_per_atom": 3.92, "band_gap_eV": 0.08, "gap_is_direct": false, "least_direct_gap_eV": 0.65, "density_g_per_cm3": 8.17, "volume_Å3_per_atom": 28.99, "magnetic_order": "antiferromagnetic", "kind_of_order_is_decided_in_this_method": false, "net_moment_μB_per_formula_unit": 0.0, "formation_energy_with_spin_orbit_eV_per_atom": -0.729, "band_gap_with_spin_orbit_eV": 0.0, "dimensions_of_bonding": 3, "is_polar": false, "nearest_neighbours_Å": {"Au–Te": 2.77, "Gd–Te": 3.12, "Sn–Te": 3.2}, "neighbours": {"Gd": "6 Te at 3.12 Å and 4 Au at 3.52 Å [GdTe₆ octahedron, angles 83 to 97°]", "Au": "4 Te (2 at 2.77 and 2 at 2.80 Å), 4 Gd at 3.52 Å and 2 Sn at 3.59 Å [AuTe₄ tetrahedron, angles 99 to 115°]", "Sn": "6 Te (4 at 3.20 and 2 at 3.39 Å) and 2 Au at 3.59 Å [SnTe₆ trigonal prism; 2 more Te at 3.91 Å]", "Te1": "2 Au at 2.80 Å (99° apart), 2 Gd at 3.12 Å and 2 Sn at 3.39 Å", "Te2": "1 Au at 2.77 Å, 2 Gd at 3.12 Å and 2 Sn at 3.20 Å"}, "lowest_mixture_of_other_formulas": [{"formula": "AuSnTe", "space_group": "P2_13", "share_of_atoms": 0.5, "formation_energy_eV_per_atom": -0.196, "structure_is_by_analogy": true}, {"formula": "Gd2Te5", "space_group": "Cmcm", "share_of_atoms": 0.292, "formation_energy_eV_per_atom": -1.224, "structure_is_by_analogy": true}, {"formula": "Gd2Te3", "space_group": "Pnma", "share_of_atoms": 0.208, "formation_energy_eV_per_atom": -1.648, "structure_is_from": "the Materials Project"}], "energy_above_that_mixture_meV_per_atom": 60}, "notes_on_the_results": {"notes": ["The lowest orders that were compared lie within 1 meV per magnetic atom of each other, so in this method the crystal would order only below about 10 K, if at all, unless other pairs of spins couple more strongly.", "Through its 6 Te, Gd shares edges with 2 Gd, 4 Au and 2 Sn, and corners with 2 Gd (Gd–Te–Gd 126°) and 8 Sn. Through its 4 Te, Au shares edges with 4 Gd and 3 Sn, and corners with 2 Au (Au–Te–Au 99°) and 2 Sn. Through its 6 Te, Sn shares faces with 2 Sn, edges with 2 Gd and 3 Au, and corners with 8 Gd and 2 Au.", "The formation energy is relative to ferromagnetic hcp Gd, fcc Au, grey Sn and trigonal Te.", "The magnetic order is undecided, since the lowest states are too close to rank with confidence.", "With spin–orbit coupling it has no gap, as the valence and conduction bands touch."], "on_the_method": {"known_error": "On compounds with a large volume per atom in our tests, it missed measured formation enthalpies by 0.06 eV per atom and volumes by 1.7% on average. Its competing phases and elements may have used any of our builds. Put on one zero, their energies agreed within 0.13 meV per atom in nine of ten, but about one magnetic run in fifty ended in another state."}}, "run_times": {"relaxation_and_ground_state": ["The learned potential PET-OMat, first guess at the structure, which DFT may not use (12 atoms): 9 s on 4 vCPUs (AMD EPYC).", "r²SCAN+rVV10 single point (12 atoms, 24 k-points, spin-polarised): 27 s on 4 vCPUs (Intel Xeon).", "r²SCAN+rVV10 single point, 13 runs (spin-polarised): from 10 s (12 atoms, 162 k-points, light settings) to 84 s (24 atoms, 90 k-points, light settings) on 16 vCPUs (Intel Xeon), summing to 7.8 min.", "r²SCAN+rVV10 relaxation, 3 runs (spin-polarised): from 39 s (12 atoms, 288 k-points, 2 steps) to 72 s (12 atoms, 120 k-points, 9 steps) on 16 vCPUs (Intel Xeon), summing to 3.0 min.", "r²SCAN+rVV10 single point with band energies, 3 runs (24 atoms, spin-polarised): from 32 s (144 k-points, bands at 8 k-points) to 3.2 min (144 k-points, bands at 85 k-points) on 16 vCPUs, summing to 4.5 min.", "r²SCAN+rVV10+SOC single point with band energies (24 atoms, 48 k-points, bands at 12 k-points): 2.7 min on 16 vCPUs (Intel Xeon).", "Together these used 4.9 vCPU-hours."]}}